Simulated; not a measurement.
{"formula": "Ni3Sn", "space_group": "Pm-3m", "property": "lattice thermal conductivity", "of": {"temperature_K": 300}, "method": {"name": "the phonons' Boltzmann equation with three-phonon, four-phonon and isotope scattering but none by electrons, and wave-like tunnelling between branches, on forces from r²SCAN", "program": "The DFT code, phono3py 4.13 and FourPhonon 1.3, with our own scripts for the force constants", "known_error": "In our test on six metals, against the lattice's part in published calculations that have the electrons' scattering, three came within 15% and three were about 2 to 4 times too high, and four carbides and nitrides that we checked for their high values were 4 to 9 times too high."}, "notes": ["The conductivity is a mean over directions, for the perfect lattice as it is at 0 K, whether or not that survives to this temperature.", "The force constants were fitted to the forces in 72 randomly displaced supercells, without the long-range forces of Born charges, which need a gap.", "In r²SCAN the crystal has no gap, or one of under 0.1 eV. Heat that electrons carry, which is most of a good metal's, is left out, and so is their scattering of phonons. In our test, InAs, InSb and black phosphorus, whose calculated gaps are under 0.1 eV, came within 13% of their measured conductivities. Cu, TiC and θ-TaN came within 15% of the lattice's part in published calculations that have that scattering, but W was 4 times as high. Al was about 2 to 3.5 times as high as published even without it.", "The strongest bonds set the cubic forces' share, which says little of a loosely held atom.", "The carriers' medians are weighted by the heat that each mode carries, and that of the free path needn't be the product of the other two. These medians follow whichever modes still carry the heat, so more scattering can raise them.", "Branches are counted from the lowest at each wavevector.", "The phonons' mesh has 3,375 wavevectors, and a listed mode's share of the heat is that of all its equivalent wavevectors together. The modes nearest Γ also stand for the longer waves that the mesh misses, so their shares, and those of the lowest frequencies, depend on the mesh.", "Tunnelling between branches is in the conductivity, and is left out of the shares of the heat and of the medians. Tunnelling isn't calculated again for any figure in grains, with one isotope or without four-phonon scattering.", "The grains' walls are taken to scatter every phonon.", "The heat capacity and the diffusivity too are the vibrations' alone.", "The supercells' electrons are smeared by 0.2 eV, which weakens any anomaly that comes from the Fermi surface.", "Wavevectors q are in the reciprocal axes of the conventional cell.", "The values leave out spin–orbit coupling."], "structure": {"cell": {"a": 3.688}, "sites": [["Ni", "3c", 0, 0.5, 0.5], ["Sn", "1a", 0, 0, 0]], "relaxed_in": "r²SCAN", "starting_structure": "a measured one from the Crystallography Open Database"}, "values": {"conductivity_W_per_m_K": 11, "isotopically_pure_conductivity_W_per_m_K": 12, "conductivity_in_100_nm_grains_W_per_m_K": 8.4, "lattice_thermal_diffusivity_mm2_per_s": 3.5, "isochoric_heat_capacity_MJ_per_m3_K": 3.1, "heat_carriers": {"median_free_path_nm": 13, "median_speed_km_per_s": 2.5, "median_lifetime_ps": 5.0, "percent_of_heat_capacity_that_carries_half_the_heat": 5.0}, "frequency_below_which_heat_is_carried_cm-1": {"50%": 116, "90%": 192}, "percent_of_heat_by_frequency_cm-1": {"0 to 25": 5, "25 to 50": 14, "50 to 75": 10, "75 to 100": 11, "100 to 125": 15, "125 to 150": 13, "150 to 175": 11, "175 to 200": 13, "200 to 225": 4, "over 225": 3}, "percent_of_heat_by_branch": {"1": 18, "2": 17, "3": 28, "4": 5, "5": 8, "6": 8, "7 to 12": 17}, "modes_that_carry_the_most_heat": [{"branch": 3, "at": "q = (1/15, 0, 0)", "equivalent_wavevectors": 6, "frequency_cm-1": 32, "speed_km_per_s": 5.2, "lifetime_ps": 91, "percent_of_heat": 6.4}, {"branch": 1, "at": "q = (1/15, 1/15, 0)", "equivalent_wavevectors": 12, "frequency_cm-1": 22, "speed_km_per_s": 2.5, "lifetime_ps": 90, "percent_of_heat": 2.5}, {"branch": 3, "at": "q = (1/15, 1/15, 0)", "equivalent_wavevectors": 12, "frequency_cm-1": 48, "speed_km_per_s": 5.5, "lifetime_ps": 18, "percent_of_heat": 2.3}, {"branch": 3, "at": "q = (2/15, 1/15, 0)", "equivalent_wavevectors": 24, "frequency_cm-1": 73, "speed_km_per_s": 5.2, "lifetime_ps": 11, "percent_of_heat": 2.1}, {"branch": 3, "at": "q = (1/5, 2/15, 1/15)", "equivalent_wavevectors": 48, "frequency_cm-1": 120, "speed_km_per_s": 4.6, "lifetime_ps": 5.5, "percent_of_heat": 1.5}, {"branch": 3, "at": "q = (2/15, 1/15, 1/15)", "equivalent_wavevectors": 24, "frequency_cm-1": 82, "speed_km_per_s": 5.2, "lifetime_ps": 7.0, "percent_of_heat": 1.3}, {"branch": 2, "at": "q = (1/15, 0, 0)", "equivalent_wavevectors": 6, "frequency_cm-1": 20, "speed_km_per_s": 3.3, "lifetime_ps": 48, "percent_of_heat": 1.3}, {"branch": 1, "at": "q = (1/15, 0, 0)", "equivalent_wavevectors": 6, "frequency_cm-1": 20, "speed_km_per_s": 3.3, "lifetime_ps": 48, "percent_of_heat": 1.3}], "heat_capacity_weighted_anharmonic_linewidth_percent_of_frequency": 1.1, "cubic_forces_at_classical_thermal_displacements_percent_of_harmonic": 16, "four_phonon_percent_of_heat_carrying_phonons_scattering": 11, "tunnelling_percent_of_conductivity": 2}, "ground_state": {"method": "r²SCAN", "program": "dft", "energy_above_hull_meV_per_atom": 6, "magnetic_order": "none"}, "notes_on_the_results": {"notes": ["The conductivity would be 15% higher without four-phonon scattering, and 5% lower in the relaxation-time approximation.", "Our own correction for the longest sound waves, which phono3py's mesh samples poorly, gives 6% of the conductivity.", "A separate calculation of its harmonic spectrum, by frozen waves, found no imaginary mode at its own wavevectors."]}, "run_times": {"this_property": ["Drawing of randomly displaced supercells: 1 s on 4 vCPUs (AMD EPYC).", "r²SCAN single point, 64 runs: from 17 s (16 atoms, 105 k-points) to 3.6 min (32 atoms, 150 k-points) on 16 vCPUs, summing to 62 min.", "r²SCAN single point, 12 runs: from 61 s (16 atoms, 4×4×4 k-mesh) to 2.5 min (20 atoms, 60 k-points) on 4 vCPUs, summing to 18 min.", "phono3py and FourPhonon, phonon Boltzmann transport with three-phonon scattering and randomly sampled four-phonon processes, after a fit of force constants to given forces (4 atoms, 3,375 three-phonon q-points): 96 s on 16 vCPUs (AMD EPYC).", "Together these used 18 vCPU-hours."]}}